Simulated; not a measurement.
{"formula": "Cr2NiRh9", "space_group": "P4/mmm", "property": "relaxed structure and formation energy", "method": {"name": "r²SCAN", "program": "dft", "known_error": "On magnetic metals in our tests, it missed measured formation enthalpies by 0.08 eV per atom and volumes by 2% on average. Its competing phases and elements may have used any of our builds. Put on one zero, their energies agreed within 0.13 meV per atom in nine of ten, but about one magnetic run in fifty ended in another state."}, "notes": ["A learned potential took the relaxation's first steps, and DFT finished it. No distortion of lower symmetry was looked for, except any that an order of spins or orbitals brings, so the crystal may be unstable against one.", "The hull is built from a list of measured and predicted phases of these elements, in the same method. Most of those were relaxed by a learned potential and then loosely by DFT, which in a few left the potential's cell as it was.", "In our tests the cohesive energies of 22 transition metals missed by 0.4 eV per atom on average, and a compound carries its elements' errors in proportion.", "The states at the Fermi level are averaged over about 0.1 eV.", "A label such as Rh1 counts that element's sites, in the structure's order.", "The formation energy is relative to antiferromagnetic bcc Cr, ferromagnetic fcc Ni and fcc Rh.", "Our list of phases has no other structure of this formula, so none was compared.", "r²SCAN puts the magnetic metals Cr, Fe and Co too low in energy beside many of their compounds, so one that has been made can seem unstable, most of all where that element is among its competing phases. In our tests, the formation energies of CoSb, Co₂P, Zr₂Co, HfCo₂, FeGe, FeSi and Cr₃Si lay about 0.1 to 0.2 eV per atom above measured ones, but those of Pt's alloys with Cr or Fe (CrPt₃, FePt, FePt₃ and Fe₃Pt) lay about as far below.", "r²SCAN can give a metal moments that are too large, or that the real one lacks, and can choose the wrong order."], "structure": {"cell": {"a": 3.769, "c": 11.319}, "sites": [["Cr", "2g", 0, 0, 0.3309], ["Ni", "1a", 0, 0, 0], ["Rh", "1c", 0.5, 0.5, 0], ["Rh", "2e", 0, 0.5, 0.5], ["Rh", "2h", 0.5, 0.5, 0.333], ["Rh", "4i", 0, 0.5, 0.1652]], "relaxed_in": "r²SCAN", "before_relaxation": {"source": "a calculated one from the Alexandria database", "space_group": "P4/mmm", "cell": {"a": 3.795, "c": 11.405}, "sites": [["Cr", "2g", 0, 0, 0.3293], ["Ni", "1a", 0, 0, 0], ["Rh", "1c", 0.5, 0.5, 0], ["Rh", "2e", 0, 0.5, 0.5], ["Rh", "2h", 0.5, 0.5, 0.3341], ["Rh", "4i", 0, 0.5, 0.1681]]}}, "values": {"formation_energy_eV_per_atom": -0.097, "energy_above_hull_meV_per_atom": 6, "cohesive_energy_eV_per_atom": 5.15, "band_gap_eV": 0.0, "states_at_fermi_level_per_eV_per_atom": 0.91, "unenhanced_sommerfeld_coefficient_mJ_per_K2_per_mol_of_atoms": 2.15, "density_g_per_cm3": 11.24, "volume_Å3_per_atom": 13.4, "magnetic_order": "ferrimagnetic", "kind_of_order_is_decided_in_this_method": true, "net_moment_μB_per_formula_unit": 1.71, "dimensions_of_bonding": 3, "is_polar": false, "nearest_neighbours_Å": {"Ni–Rh": 2.65, "Rh–Rh": 2.65, "Cr–Rh": 2.66}, "neighbours": {"Cr": "12 Rh (4 at 2.66, 4 at 2.67 and 4 at 2.69 Å) [cuboctahedron]", "Ni": "12 Rh (8 at 2.65 and 4 at 2.67 Å) [cuboctahedron]", "Rh1": "8 Rh at 2.65 Å and 4 Ni at 2.67 Å [cuboctahedron]", "Rh2": "8 Rh at 2.67 Å and 4 Cr at 2.69 Å [cuboctahedron]", "Rh3": "4 Cr at 2.67 Å and 8 Rh (4 at 2.67 and 4 at 2.68 Å) [cuboctahedron]", "Rh4": "2 Ni at 2.65 Å, 8 Rh (2 at 2.65, 4 at 2.67 and 2 at 2.68 Å) and 2 Cr at 2.66 Å [cuboctahedron]"}, "shortest_distances_of_other_pairs_Å": {"Cr–Ni": 3.75, "Cr–Cr": 3.77, "Ni–Ni": 3.77}, "lowest_mixture_of_other_formulas": [{"formula": "CrRh3", "space_group": "Pm-3m", "share_of_atoms": 0.667, "formation_energy_eV_per_atom": -0.155, "structure_is_from": "the Materials Project"}, {"formula": "Rh", "share_of_atoms": 0.229}, {"formula": "Ni4Rh", "space_group": "I4/m", "share_of_atoms": 0.104, "formation_energy_eV_per_atom": -0.002, "structure_is_from": "Alexandria"}], "energy_above_that_mixture_meV_per_atom": 6}, "run_times": {"relaxation_and_ground_state": ["The learned potential PET-OMat, first guess at the structure, which DFT may not use (12 atoms): 8 s on 4 vCPUs (AMD EPYC).", "r²SCAN single point (12 atoms, 64 k-points, spin-polarised): 5.7 min on 4 vCPUs (Intel Xeon).", "r²SCAN single point (12 atoms, 288 k-points, spin-polarised, light settings): 2.3 min on 16 vCPUs (Intel Xeon).", "r²SCAN relaxation (12 atoms, 256 k-points, spin-polarised, 5 steps): 13 s on 16 vCPUs (AMD EPYC).", "r²SCAN single point, 4 runs (12 atoms, light settings): from 23 s (288 k-points) to 59 s (288 k-points, spin-polarised) on 4 vCPUs (Intel Xeon), summing to 2.6 min.", "r²SCAN single point, 14 runs (spin-polarised): from 10 s (12 atoms, 800 k-points) to 1.7 min (24 atoms, 144 k-points, light settings) on 16 vCPUs, summing to 6.6 min.", "r²SCAN single point, with its SCF unconverged (12 atoms, 288 k-points, spin-polarised, light settings): 8.8 min on 4 vCPUs (Intel Xeon).", "r²SCAN single point with band energies (12 atoms, 800 k-points, bands at 149 k-points, spin-polarised): 23 s on 16 vCPUs (AMD EPYC).", "Together these used 3.7 vCPU-hours."]}}